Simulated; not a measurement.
{"formula": "MgAl2O4", "space_group": "P3m1", "property": "surface energy and band edges", "of": {"face": "(1 0 -1 3)", "terminations": ["Mg (out of MgO3), with Al at 0.14 Å and 3 O at 0.34 Å beneath it as cut", "Mg, with 3 O (out of MgO3) at 0.30 Å and O at 0.51 Å beneath it as cut"]}, "method": {"name": "r²SCAN on a slab", "program": "dft"}, "notes": ["The cut isn't flat, but goes round some atoms.", "The cut breaks 13.7 Al–O (1.90 to 2.04 Å) and 6.0 Mg–O (1.91 to 2.09 Å) bonds per nm², for the two new faces together.", "The slab's two sides differ, so its energy and stress are their means, and any pair of numbers is in the order of the terminations.", "The slab is bare and stoichiometric. A learned potential (PET-OMat) chose its cut.", "The remaining notes are on the crystal's structure and ground state.", "The gap in r²SCAN is typically 20 to 30% too narrow, by our tests."], "caution": "Some of these results are doubtful; see the notes after them.", "values": {"mean_surface_energy_J_per_m2": null, "ionisation_energy_eV": null, "electron_affinity_eV": null}, "structure": {"cell": {"a": 5.713, "c": 14.005}, "sites": [["Mg", "1a", 0, 0, 0], ["Mg", "1a", 0, 0, 0.2491], ["Mg", "1a", 0, 0, 0.6223], ["Mg", "1b", "1/3", "2/3", 0.3379], ["Mg", "1b", "1/3", "2/3", 0.58], ["Mg", "1c", "2/3", "1/3", 0.9178], ["Al", "1b", "1/3", "2/3", 0.9611], ["Al", "1c", "2/3", "1/3", 0.2931], ["Al", "1c", "2/3", "1/3", 0.6696], ["Al", "3d", 0.1689, 0.8311, 0.7933], ["Al", "3d", 0.5002, 0.4998, 0.1267], ["Al", "3d", 0.8361, 0.1639, 0.458], ["O", "1a", 0, 0, 0.3857], ["O", "1a", 0, 0, 0.8584], ["O", "1b", "1/3", "2/3", 0.1967], ["O", "1b", "1/3", "2/3", 0.7219], ["O", "1c", "2/3", "1/3", 0.0558], ["O", "1c", "2/3", "1/3", 0.5405], ["O", "3d", 0.1539, 0.8461, 0.5301], ["O", "3d", 0.1845, 0.8155, 0.0472], ["O", "3d", 0.481, 0.519, 0.8726], ["O", "3d", 0.5206, 0.4794, 0.3808], ["O", "3d", 0.815, 0.185, 0.2042], ["O", "3d", 0.8369, 0.1631, 0.7171]], "relaxed_in": "r²SCAN", "starting_structure": "a calculated one from the Materials Project", "slab": {"atoms": 252, "thickness_A": 20.4, "surface_cell": {"a": 5.71, "b": 20.61, "gamma": 82.0}}}, "ground_state": {"method": "r²SCAN", "program": "dft", "energy_above_hull_meV_per_atom": 9, "magnetic_order": "none"}, "notes_on_the_results": {"notes": ["As cut, the slab has an electric field inside, from a polar cut or from charge that passes between its sides, and it wasn't relaxed. Another termination of this face needn't have one. Such a field tilts a slab's levels, and makes its energy depend on its thickness. So its figures are unreliable, and none is given as a value.", "The remaining notes are on the crystal's structure and ground state.", "The crystal lies 9 meV per atom above another structure of this formula, a measured one (COD 9005807) in space group Fd-3m."], "on_the_method": {"known_error": "None applies, since it gives no value."}}, "run_times": {"this_property": ["The learned potential PET-OMat, first guess at the structure, which DFT may not use (42 atoms): 16 s on 4 vCPUs (AMD EPYC).", "The learned potential PET-OMat, screening and relaxations of candidate slabs, 9 runs: from 9 s (at most 128 atoms) to 9.8 min (at most 200 atoms, 6 faces) on 16 vCPUs, summing to 42 min.", "r²SCAN single point, 26 runs: from 17 s (168 atoms, 2 k-points, cell with vacuum) to 22 min (210 atoms, 40 k-points, cell with vacuum) on 16 vCPUs, summing to 2.1 h.", "r²SCAN single point, 6 runs (42 atoms): from 28 s (32 k-points) to 2.0 min (48 k-points) on 4 vCPUs (Intel Xeon), summing to 7.4 min.", "r²SCAN relaxation in a fixed cell, 7 runs (cell with vacuum): from 84 s (168 atoms, 4 k-points, 6 steps) to 14 min (210 atoms, 21 k-points, 6 steps) on 16 vCPUs (Intel Xeon), summing to 34 min.", "HSE06 single point with band energies (42 atoms, 36 k-points, bands at 1 k-point): 25 s on 16 vCPUs (AMD EPYC).", "r²SCAN single point with band energies (42 atoms, 36 k-points, bands at 1 k-point): 27 s on 4 vCPUs (Intel Xeon).", "r²SCAN single point with band energies, 2 runs (252 atoms, 6 k-points, bands at 14 k-points, cell with vacuum): 3.4 min each on 16 vCPUs (AMD EPYC).", "HSE06 single point, 3 runs (cell with vacuum): from 87 s (168 atoms, 2 k-points) to 7.5 min (126 atoms, 8 k-points) on 16 vCPUs, summing to 16 min.", "Together these used 60 vCPU-hours.", "These runs were for 8 cuts of its faces together."]}}